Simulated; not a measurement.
{"formula": "ScMnB4", "space_group": "P6/mmm", "property": "plasma frequency and Fermi velocity", "method": {"name": "r²SCAN", "program": "The DFT code and BoltzTraP2 26.3.1", "known_error": "In our tests on 28 metals, its plasma frequencies missed the measured ones by 13% in the median and were mostly too high, most of all in the magnets Fe and FeSn, at 1.7 and 2.6 times the measured."}, "notes": ["BoltzTraP2 interpolated the bands from 288 irreducible k-points. The sums over the Fermi surface are at 300 K, without spin–orbit coupling. The plasma frequency is Drude's, unscreened. All electrons are taken to have one mean free path λ, which isn't calculated. Correlations that make electrons heavier are left out.", "These are the figures of the magnetic order that is given, and can change much with that order.", "The remaining notes are on the crystal's structure and ground state.", "r²SCAN can give a metal moments that are too large, or that the real one lacks, and can choose the wrong order."], "values": {"plasma_frequency_eV": 4.88, "rms_fermi_velocity_1e5_m_per_s": 5.46, "resistivity_times_mean_free_path_1e-16_ohm_m2": 11.8, "lowest_plasma_frequency_eV": 4.44, "highest_plasma_frequency_eV": 5.08, "resistivity_times_mean_free_path_along_best_axis_1e-16_ohm_m2": 11.2, "resistivity_times_mean_free_path_along_worst_axis_1e-16_ohm_m2": 13.5, "spin_polarisation_of_current_percent": 3}, "structure": {"cell": {"a": 3.061, "c": 6.512}, "sites": [["Sc", "1a", 0, 0, 0], ["Mn", "1b", 0, 0, 0.5], ["B", "4h", "1/3", "2/3", 0.2701]], "relaxed_in": "r²SCAN", "starting_structure": "a calculated one from the Open Quantum Materials Database"}, "ground_state": {"method": "r²SCAN", "program": "dft", "energy_above_hull_meV_per_atom": 72, "magnetic_order": "ferromagnetic"}, "notes_on_the_results": {"notes": ["The plasma frequency is 5.08 eV in the ab plane and 4.44 along c, with a root mean square of 4.88.", "The resistivity times λ is 11.2 × 10⁻¹⁶ Ω m² in the ab plane and 13.5 along c, with a harmonic mean of 11.8.", "The mean plasma frequency is 3.51 eV for the majority spin and 3.39 eV for the minority spin, which add in squares. In these sums the two spins have 0.17 and 0.10 states per eV and atom, with root-mean-square velocities of 4.97 and 6.18 × 10⁵ m/s. With one relaxation time, the current's spin polarisation is 3%, in favour of the majority spin.", "The remaining notes are on the crystal's structure and ground state.", "The crystal lies 72 meV per atom above another structure of this formula, one built by analogy with a form of ScFeB₄, in space group Pbam."]}, "run_times": {"this_property": ["r²SCAN single point with band energies (6 atoms, 2,048 k-points, bands at 108 k-points, spin-polarised): 17 s on 4 vCPUs (Intel Xeon).", "r²SCAN single point with band energies, 2 runs (6 atoms, 2,048 k-points, spin-polarised): 9 s (bands at 320 k-points) and 11 s (bands at 288 k-points) on 16 vCPUs (Intel Xeon).", "BoltzTraP2, band interpolation and Boltzmann transport, 2 runs (6 atoms): 16 s (9 bands, 288 irreducible k-points) and 18 s (8 bands, 108 irreducible k-points) on 4 vCPUs (AMD EPYC).", "Together these used 8.7 vCPU-minutes."]}}